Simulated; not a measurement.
{"material": "amorphous SiO₂/largely crystalline HfO₂ with an oxide layer of 75% Sr and 25% Ti", "family": "dipole layers between amorphous silica and largely crystalline hafnia", "design": {"dopant": "Ti", "codopant": "Sr", "share": 75}, "added_cations_1e14_per_cm2": {"Sr": 5.44, "Ti": 1.81}, "method": "Learned potentials made this structure. NEP89 quenched the two films, and PET-MAD relaxed them, and then, with every mass set to 25 u, melted the middle of the stack at 5000 K, held it at 3200 K for 4.5 ps, cooled it to 1400 K in 9 ps and then to 100 K, and relaxed it. r²SCAN at 500 eV (PAW, Γ point, dipole correction) then relaxed it for up to 12 steps, towards 0.12 eV/Å. Atoms tagged 0 stayed where the potentials put them, and those tagged 2 moved as one body. The undoped stacks' and crystalline oxides' values were calculated beforehand in the DFT code, with the same PAW files. A threshold shift is the vacuum step of a blank, which is the same stack with a layer of HfO₂, less this stack's.", "check_against_measurements": "This method missed its check: for six elements, differences between mean shifts were 0.32 V off, where 0.25 was allowed and predicting no change gives 0.44. That supports a large change's direction, and not its size. The other quantities are unchecked. Measured with Sr alone, in other stacks: the most negative of five caps of unknown dose (Kirsch et al., Applied Physics Letters, 2008), whose shifts were 0.25 to 0.6 V in size (Sivasubramani et al., VLSI Symposium 2007). Measured with Ti alone, in other stacks: about +0.25 V for 1 nm of its oxide (Maeng et al., Applied Physics Letters 96, 082905, 2010).", "limits": "There is no silicon channel, gate metal or fixed charge, and the layer was put at the interface by hand. The potentials have no explicit long-range electrostatics. PET-MAD's energies favour large dipoles more than r²SCAN's do, so it probably exaggerates differences between layers. The slab's free faces can set its gap. The melt's height is fixed by an assumed volume for each oxide, which the added thickness mostly repeats.", "note": "This is one small glass. Its step scatters from glass to glass by 0.6 to 1.2 V, depending on the layer, so only the mean of many is a prediction. A state's shares are as the DFT code divides it among the atoms, and another division would give other shares.", "zero_of_the_shifts": "The blank only adds HfO₂ to HfO₂, which should shift nothing, yet its vacuum step lies 0.26 ± 0.05 V from that of the stack with no layer, for an unknown cause. So the zero of these shifts is unsure by about that much, and those from the blank were mostly more negative than the measured ones.", "threshold_shift_of_all_cells_V": {"mean": -0.927, "standard_error": 0.08, "cells": 128, "mean_from_the_stack_with_no_layer": -0.662}, "r2SCAN": {"vacuum_step_hafnia_less_silica_eV": -1.081, "slab_gap_eV": 3.854, "highest_filled_state_shares": {"O": 0.94, "Si": 0.02, "Hf": 0.0, "Sr": 0.03, "Ti": 0.0}, "lowest_empty_state_shares": {"O": 0.24, "Si": 0.01, "Hf": 0.03, "Sr": 0.02, "Ti": 0.7}, "threshold_shift_V": 0.165, "largest_force_left_eV_per_angstrom": 0.079, "dopants": {"Sr": {"effective_coordination_number": 5.0, "oxygen_bond_angstrom": 2.529, "share_of_its_oxygens_on_Si": 0.59, "share_of_its_oxygens_on_Hf": 0.36}, "Ti": {"effective_coordination_number": 4.11, "oxygen_bond_angstrom": 1.837, "share_of_its_oxygens_on_Si": 0.22, "share_of_its_oxygens_on_Hf": 0.67}}, "Si_O_Si_bridges": 43, "oxygens_on_one_Si": 10, "O_O_bonds": 0}, "structure_from_the_learned_potentials": {"cell_angstrom": [10.5, 10.5, 30.0], "elements": "O O O O O O O O O O Si O O Si O Si O Si Si Si O O Si O Si Si O O O O O O O O O Si Si Si Si O O O O Si Si Si Si O O O O O O Si O Si Si Si O Si Si O O O Si O O O O O O O O O Hf O O Hf O O O O Hf Hf O Hf Hf O O O O O O O Hf Hf Hf O O O Hf O O O O Hf O O O O O Hf Hf O O O O Hf O O O Hf Hf O O Hf Hf O O O Hf O Hf O O Hf Hf O Hf O Hf O O O O O Sr O O Sr O O O O Sr O Ti O Sr Sr Ti Sr", "tags": "111111010110011001101100110001111110100000001100101011010100010101000000212212122222111121121111122112211112221212222211212122112222211111212211111111111111111111", "positions_angstrom": [[1.983, 5.174, 12.31], [3.142, 7.929, 13.8], [9.734, 9.74, 11.337], [1.431, 0.529, 10.474], [9.878, 5.057, 11.586], [0.043, 5.441, 14.094], [4.453, 9.65, 7.262], [1.04, 9.977, 15.348], [8.537, 1.467, 6.813], [8.574, 7.223, 11.016], [3.291, 4.436, 11.676], [7.376, 3.233, 5.5], [0.946, 4.693, 7.502], [5.365, 3.329, 13.713], [6.016, 0.085, 11.066], [6.876, 3.673, 9.423], [5.668, 2.308, 7.025], [5.8, 0.3, 12.65], [1.458, 2.192, 10.83], [7.638, 4.477, 6.541], [7.543, 4.721, 10.479], [6.968, 2.138, 9.928], [7.037, 1.801, 6.285], [3.736, 7.984, 9.32], [0.148, 0.805, 15.499], [0.015, 10.314, 10.018], [4.227, 7.091, 6.914], [0.634, 2.072, 7.093], [2.06, 8.692, 7.395], [8.873, 8.489, 13.357], [4.542, 4.336, 12.699], [3.723, 5.419, 10.422], [7.13, 10.48, 13.483], [0.262, 2.359, 11.824], [0.399, 7.371, 12.226], [10.15, 5.696, 7.525], [9.534, 8.218, 11.893], [1.544, 3.213, 7.831], [5.978, 0.838, 9.672], [6.539, 0.26, 5.908], [0.088, 8.867, 9.227], [5.784, 6.479, 8.89], [7.687, 3.846, 8.039], [4.573, 2.698, 8.151], [4.59, 7.988, 13.083], [4.578, 6.786, 10.074], [0.469, 8.68, 7.645], [9.09, 5.178, 6.4], [4.916, 7.399, 11.545], [5.279, 3.87, 9.065], [4.671, 9.689, 12.932], [10.352, 9.984, 6.87], [2.867, 2.845, 11.448], [8.385, 9.806, 14.214], [9.738, 0.863, 9.0], [0.504, 5.752, 12.589], [5.798, 6.813, 7.283], [8.858, 5.696, 10.484], [4.536, 1.378, 9.107], [9.944, 0.983, 7.399], [3.575, 8.362, 7.732], [5.752, 7.516, 14.086], [6.461, 5.6, 6.454], [0.858, 2.158, 14.962], [6.073, 9.755, 7.124], [5.298, 1.792, 13.02], [9.519, 5.755, 9.019], [6.605, 8.215, 6.972], [3.15, 3.108, 7.49], [6.627, 10.364, 8.54], [1.504, 2.949, 9.419], [10.481, 7.232, 7.128], [4.596, 1.273, 22.683], [1.171, 5.002, 18.653], [1.094, 7.994, 24.072], [1.091, 9.248, 22.489], [8.378, 2.134, 19.358], [6.342, 5.409, 22.972], [4.383, 3.169, 15.041], [1.096, 6.522, 22.685], [6.342, 4.035, 24.442], [8.09, 9.25, 22.49], [9.843, 5.411, 22.972], [4.595, 2.742, 24.074], [4.522, 7.784, 18.67], [1.223, 3.957, 20.36], [9.904, 0.875, 18.888], [9.826, 4.766, 20.685], [8.093, 6.525, 22.682], [6.168, 9.748, 17.502], [1.182, 10.256, 18.824], [1.096, 3.997, 22.492], [6.301, 7.87, 20.482], [6.446, 10.385, 20.78], [2.823, 6.535, 18.794], [1.075, 8.884, 20.371], [2.643, 1.151, 19.2], [2.845, 1.595, 24.5], [2.843, 4.036, 24.451], [9.949, 1.052, 16.931], [7.904, 3.845, 20.3], [9.838, 1.596, 24.5], [2.845, 6.846, 24.5], [6.32, 5.168, 20.847], [6.057, 2.683, 20.054], [6.259, 6.486, 18.962], [2.745, 6.501, 16.81], [6.343, 9.286, 24.448], [8.094, 1.278, 22.674], [4.593, 6.525, 22.681], [9.833, 10.36, 20.799], [9.841, 0.16, 22.973], [4.585, 3.981, 20.394], [6.342, 6.844, 24.499], [9.843, 6.846, 24.498], [4.599, 9.249, 22.487], [4.59, 3.997, 22.491], [2.843, 0.16, 22.972], [2.775, 10.409, 20.893], [7.928, 5.113, 18.801], [1.092, 1.273, 22.689], [4.567, 9.102, 20.315], [4.595, 7.994, 24.072], [0.746, 2.264, 19.438], [2.844, 9.287, 24.441], [8.093, 2.744, 24.068], [6.517, 0.953, 18.903], [3.014, 2.721, 20.404], [8.093, 4.002, 22.486], [6.348, 1.593, 24.497], [8.092, 7.994, 24.073], [9.842, 4.038, 24.444], [6.346, 0.157, 22.972], [2.817, 5.241, 20.795], [8.246, 10.095, 18.72], [9.858, 6.337, 18.719], [8.165, 8.902, 20.457], [6.556, 7.127, 16.988], [1.093, 2.746, 24.076], [4.487, 0.284, 19.068], [2.844, 5.408, 22.977], [9.838, 9.287, 24.445], [9.848, 7.739, 20.609], [4.604, 5.189, 18.795], [2.857, 7.921, 20.484], [6.047, 1.949, 17.252], [0.957, 7.558, 15.456], [9.698, 6.48, 16.824], [9.387, 0.574, 14.378], [9.315, 3.002, 13.447], [6.854, 3.851, 13.986], [4.116, 0.299, 15.606], [8.149, 7.636, 18.802], [8.216, 9.078, 15.635], [1.929, 4.106, 16.192], [3.056, 2.243, 17.496], [4.482, 1.822, 16.372], [1.022, 7.58, 18.734], [4.456, 8.318, 16.145], [7.613, 6.246, 14.921], [7.54, 8.727, 17.302], [2.601, 0.291, 13.707]]}, "structure_after_r2SCAN": {"cell_angstrom": [10.5, 10.5, 30.0], "elements": "O O O O O O O O O O Si O O Si O Si O Si Si Si O O Si O Si Si O O O O O O O O O Si Si Si Si O O O O Si Si Si Si O O O O O O Si O Si Si Si O Si Si O O O Si O O O O O O O O O Hf O O Hf O O O O Hf Hf O Hf Hf O O O O O O O Hf Hf Hf O O O Hf O O O O Hf O O O O O Hf Hf O O O O Hf O O O Hf Hf O O Hf Hf O O O Hf O Hf O O Hf Hf O Hf O Hf O O O O O Sr O O Sr O O O O Sr O Ti O Sr Sr Ti Sr", "tags": "111111010110011001101100110001111110100000001100101011010100010101000000212212122222111121121111122112211112221212222211212122112222211111212211111111111111111111", "positions_angstrom": [[1.832, 5.331, 12.202], [2.898, 7.813, 13.465], [9.633, 9.76, 11.322], [1.352, 0.535, 10.574], [9.744, 5.173, 11.658], [0.004, 5.476, 14.148], [4.453, 9.65, 7.262], [0.546, 9.91, 15.18], [8.537, 1.467, 6.813], [8.463, 7.282, 10.854], [3.106, 4.509, 11.623], [7.376, 3.233, 5.5], [0.946, 4.693, 7.502], [5.012, 3.24, 13.607], [6.049, 0.085, 11.069], [6.876, 3.673, 9.423], [5.668, 2.308, 7.025], [5.462, 0.258, 12.571], [1.295, 2.235, 10.84], [7.638, 4.477, 6.541], [7.516, 4.727, 10.477], [6.974, 2.137, 9.917], [7.037, 1.801, 6.285], [3.736, 7.984, 9.32], [-0.352, 0.74, 15.299], [-0.037, 10.31, 10.03], [4.227, 7.091, 6.914], [0.634, 2.072, 7.093], [2.06, 8.692, 7.395], [8.389, 8.489, 13.18], [4.368, 4.4, 12.629], [3.595, 5.407, 10.318], [6.54, 10.363, 13.685], [-0.036, 2.401, 11.636], [0.159, 7.495, 12.338], [10.15, 5.696, 7.525], [9.288, 8.259, 11.86], [1.544, 3.213, 7.831], [5.978, 0.838, 9.672], [6.539, 0.26, 5.908], [0.088, 8.867, 9.227], [5.784, 6.479, 8.89], [7.687, 3.846, 8.039], [4.573, 2.698, 8.151], [4.398, 7.962, 12.904], [4.536, 6.731, 10.02], [0.469, 8.68, 7.645], [9.09, 5.178, 6.4], [4.931, 7.28, 11.484], [5.279, 3.87, 9.065], [4.314, 9.634, 12.573], [10.352, 9.984, 6.87], [2.627, 2.926, 11.533], [7.908, 9.698, 14.168], [9.738, 0.863, 9.0], [0.383, 5.868, 12.649], [5.798, 6.813, 7.283], [8.805, 5.736, 10.458], [4.536, 1.378, 9.107], [9.944, 0.983, 7.399], [3.575, 8.362, 7.732], [5.46, 7.602, 14.041], [6.461, 5.6, 6.454], [0.249, 2.151, 14.809], [6.073, 9.755, 7.124], [4.999, 1.78, 12.808], [9.519, 5.755, 9.019], [6.605, 8.215, 6.972], [3.15, 3.108, 7.49], [6.627, 10.364, 8.54], [1.504, 2.949, 9.419], [10.481, 7.232, 7.128], [3.833, 1.045, 22.434], [0.457, 4.813, 18.444], [0.331, 7.766, 23.824], [0.328, 9.02, 22.24], [7.626, 1.92, 19.104], [5.58, 5.182, 22.723], [3.915, 3.064, 14.831], [0.333, 6.295, 22.436], [5.579, 3.807, 24.193], [7.327, 9.022, 22.241], [9.08, 5.183, 22.723], [3.832, 2.515, 23.825], [3.795, 7.6, 18.463], [0.492, 3.725, 20.112], [9.165, 0.68, 18.625], [9.069, 4.554, 20.406], [7.33, 6.298, 22.433], [5.488, 9.557, 17.177], [0.434, 10.03, 18.554], [0.334, 3.769, 22.244], [5.554, 7.667, 20.273], [5.694, 10.179, 20.524], [2.076, 6.343, 18.59], [0.304, 8.688, 20.118], [1.909, 0.936, 18.89], [2.082, 1.367, 24.251], [2.08, 3.808, 24.202], [9.357, 0.915, 16.704], [7.127, 3.611, 20.054], [9.076, 1.368, 24.251], [2.082, 6.618, 24.251], [5.553, 4.958, 20.605], [5.299, 2.48, 19.776], [5.5, 6.3, 18.746], [2.048, 6.415, 16.622], [5.58, 9.058, 24.199], [7.331, 1.05, 22.425], [3.831, 6.297, 22.432], [9.087, 10.141, 20.549], [9.078, -0.068, 22.724], [3.835, 3.781, 20.143], [5.579, 6.616, 24.25], [9.08, 6.618, 24.249], [3.837, 9.021, 22.238], [3.828, 3.77, 22.242], [2.08, -0.068, 22.723], [2.017, 10.202, 20.628], [7.145, 4.893, 18.583], [0.33, 1.045, 22.44], [3.81, 8.906, 20.079], [3.832, 7.766, 23.823], [0.007, 2.027, 19.233], [2.081, 9.059, 24.192], [7.33, 2.516, 23.82], [5.778, 0.75, 18.632], [2.287, 2.513, 20.075], [7.331, 3.774, 22.238], [5.585, 1.365, 24.248], [7.33, 7.767, 23.824], [9.079, 3.81, 24.195], [5.583, -0.07, 22.723], [2.077, 5.019, 20.571], [7.515, 9.888, 18.467], [9.075, 6.068, 18.594], [7.409, 8.71, 20.215], [5.831, 6.923, 16.787], [0.33, 2.518, 23.828], [3.752, 0.044, 18.803], [2.081, 5.18, 22.728], [9.076, 9.06, 24.196], [9.093, 7.512, 20.391], [3.836, 4.996, 18.548], [2.076, 7.709, 20.231], [5.331, 1.734, 16.999], [0.065, 7.568, 15.772], [8.862, 6.156, 16.688], [8.912, 0.473, 14.171], [8.949, 2.938, 13.258], [6.503, 3.7, 13.982], [3.509, 0.126, 15.189], [7.398, 7.428, 18.599], [7.904, 8.902, 15.582], [1.413, 4.076, 15.814], [2.35, 1.966, 17.176], [3.797, 1.612, 16.048], [0.215, 7.381, 18.457], [3.785, 8.153, 15.91], [7.01, 5.957, 14.888], [6.85, 8.512, 17.07], [2.001, -0.374, 13.265]]}, "run_times": ["melt and quench of 2 cells with the learned potential PET-MAD, 64 runs (162 atoms): 2,042 to 5,028 s each on 4 vCPUs (AMD EPYC, Intel Xeon).", "r²SCAN relaxation, 128 runs (162 atoms): 118 to 1,230 s each on 16 vCPUs (AMD EPYC, Intel Xeon).", "HSE06 single point, 4 runs (162 atoms): 370 to 527 s each on 16 vCPUs (AMD EPYC)."]}